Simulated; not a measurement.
{"title": "First ligand exchange, on α-cristobalite SiO₂(101) with 4.9 single silanols per nm²: AlMe₂Cl monomer binds at O–H and loses Cl as HCl", "sort": "first ligand exchange", "process": "Steps of this sort occur in a precursor's half-cycle of atomic layer deposition. These molecules and this surface are one of many combinations that were calculated for comparison, and need not be a working process.", "equation": "O–H* + AlMe₂Cl → O–AlMe₂* + HCl", "notation": "A star marks what is bound to the surface. Me is methyl. AlMe₂Cl arrives as a monomer. Such compounds can form dimers or chains, and the energies leave out what it takes to part those.", "surface": "α-cristobalite SiO₂(101) with 4.9 single silanols per nm²", "molecules": ["AlMe₂Cl, chlorodimethylaluminium (DMAC)", "HCl, hydrogen chloride"], "series": [{"series": "on several surfaces: AlMe₂Cl monomer binds at X–H and loses Cl as HCl", "what_changes": "the surface", "here": "α-cristobalite SiO₂(101) with 4.9 single silanols per nm²"}, {"series": "on α-cristobalite SiO₂(101) with 4.9 single silanols per nm²: AlMe₂L binds at O–H and loses L as HL", "what_changes": "the ligand L", "here": "Cl (monomer)"}, {"series": "on α-cristobalite SiO₂(101) with 4.9 single silanols per nm²: a precursor of Al binds at O–H and loses Cl as HCl", "what_changes": "the rest of the precursor", "here": "AlMe₂Cl monomer"}, {"series": "on α-cristobalite SiO₂(101) with 4.9 single silanols per nm²: AlMe₂Cl monomer binds at O–H and loses L as HL", "what_changes": "which ligand L reacts", "here": "Cl"}], "method": {"slab": "The slab was cut from the bulk crystal, with two sheets of tetrahedra. Its lowest layers are held at the bulk's places, and their cut bonds are capped with H. Its top was annealed with the learned potential PET-MAD-S 1.6, and r²SCAN+rVV10 then chose among several forms. The cell has r²SCAN+rVV10's own lattice constants. For this record DFT relaxed all but the 40 held atoms of the slab's 112 (Si₃₂H₁₆O₆₄), in a periodic cell of 12.86 by 12.86 Å at 99° (1.63 nm²) that is 25 Å high. Any DFT that went into making the slab beforehand, as for its lattice constants, was done in our DFT code, another plane-wave PAW code.", "dft": "Plane-wave PAW DFT in VASP 6.6.1, with a cutoff of 500 eV, the Γ point alone, Gaussian smearing of 0.01 eV and a dipole correction. Each gas is one molecule in a box, at the same cutoff. The PAW datasets are VASP's Al, C_GW_new, Cl_h, H_GW, O_GW_new and Si, whose projectors are applied in real space on slabs. Structures were converged on r²SCAN+rVV10's own forces, to 0.03 eV/Å unless a doubt says otherwise, by our optimiser, in which a learned potential only chooses the next point. Each energy is then a single point from a fresh start, with its total moment held at a whole number. Where a closed shell on a slab had orbitals that polarise easily, or a narrow gap, a start with opposed moments was tried too, and a triplet if that won, if the gap was narrow or, in r²SCAN+rVV10, if one atom had filled and empty levels close together. A molecule with a small gap was tried at other total moments. Other methods began from r²SCAN+rVV10's moments, and on a slab kept an open shell's total. The lowest state is given, and that search can miss a lower one. The values in HSE06-D3(BJ), rev-vdW-DF2 and RPBE are such single points on r²SCAN+rVV10's structures, and not those methods' own minima or saddles. RPBE has no dispersion term, so can put a state that dispersion binds, as it does a large adsorbed molecule, far too high. Short launches in RPBE start each run, seed its spins, and print the charges of r²SCAN+rVV10's orbitals, which they then hold still. Their energies and forces, of which VASP can warn, aren't used.", "search": "Paths were searched with the potential PET-MAD (PET-MAD-S 1.6, learned from r²SCAN without spin), with D3(BJ) added. From 8 choices of reacting atoms it relaxed 221 poses with the bonds half made, tried to climb from 32 of them to saddles, and drove the bonds from 20 other starts, and found 25 paths, repeats included. The choices were of these sorts: at an OH bonded to one Si, with that group's own hydrogen; at an OH bonded to one Si, with the proton of a neighbour, an OH bonded to one Si; at an OH bonded to one Si, with that group's own hydrogen, from a start that also touches an OH bonded to one Si. A second learned potential made 181 further searches for saddles and relaxed 200 poses of the adsorbed gas. 9 of the lowest paths were then tried in DFT. The record gives one that runs downhill from the gas if there is one, and otherwise the lowest, preferring those without side reactions. Each saddle has a negative curvature in DFT, and was followed down on both sides. A lower path, or another reaction altogether, may exist. Any barrier between the gas and the path's start wasn't searched for in DFT.", "clusters": "A value “on a cluster” is the slab's in HSE06-D3(BJ), plus the named method's less HSE06-D3(BJ)'s on C2H14AlClO2Si2, which is cut from each structure around the reacting atoms, with H on its 6 cut bonds. A gas is its own cluster. Those runs are PySCF's, all-electron and scalar-relativistic (X2C), with density fitting and no counterpoise correction. The functionals are in x2c-TZVPPall with added diffuse functions, and the VV10 and rVV10 terms are evaluated on densities that were converged without them. CCSD(T) is on restricted Hartree–Fock orbitals in x2c-TZVPPall, with a frozen core, and without the empty natural orbitals that MP2 and HSE06 hardly fill. MP2 adds those orbitals and the step to x2c-QZVPPall with diffuse functions, without extrapolating. Whatever the cluster leaves out, such as most of a molecule's binding by dispersion, stays the hybrid's. As a test of the cut, the change from r²SCAN+rVV10 to HSE06-D3(BJ) in the barrier differs by 0.02 eV between cluster and slab, or 3% of that value. In six other cases, ωB97M-V's values on a cluster lay a mean 0.07 eV (6%) from its values on the whole slab in our DFT code, mostly binding more, and 0.19 eV (25%) for one adsorption.", "zero_point_terms": "They are harmonic, from the vibrations of 16 atoms at and around the reacting bonds, with all the others held. Each is for r²SCAN+rVV10's own states, and needn't suit a method whose value is between others. DFT's are from central differences of 0.03 Å, which soften the turning of an X–H, so that a free H₂'s or HF's reads up to about 200i cm⁻¹. "}, "known_errors": ["This sort of step missed our check against measurements. Against 4 measured apparent activation energies, of silanes with silica's OH and of water with Al–CH₃, with zero-point terms added, r²SCAN+rVV10 was off by 0.27 eV on average (31% of their mean size), and too low in 2. On the same structures the error was 0.26 eV (30%) in HSE06-D3(BJ), 0.28 eV (33%) in rev-vdW-DF2, 0.48 eV (56%) in RPBE. Of 5 differences over 0.3 eV between those cases, r²SCAN+rVV10 had the right sign in 3, and was off by 0.45 eV (55%) on average. One reference was measured in supercritical CO₂, and one is our slope through two measured rates. No barrier of a metal precursor, or on a nitride, was checked. As a rough test of energies, one molecule's ligand exchanges in r²SCAN+rVV10 released this share of a whole cycle's measured heat, which includes the film's condensation: 72% for Al₂O₃. These checks, and any counts of repeated searches, are from calculations in our DFT code, another code. On our DFT code's structures for 81 cases, VASP's barriers and energies differed from that code's by a mean 0.016 eV in r²SCAN+rVV10 (1.4% of their mean size), by 0.009 eV or less in HSE06-D3(BJ) and RPBE (under 1%), and by 0.031 eV in rev-vdW-DF2 (3%). In the 38 quickest of 64 cases that were repeated whole, r²SCAN+rVV10's values differed by a median 0.013 eV (1%). But three of those searches ended with another path or site, and had values up to fourfold, or 1.5 eV, apart.", "In 97 random steps of this kind, searched with one potential, a second search with twice the tries found a path more than 0.1 eV lower, or one with no barrier, in 16, where barriers averaged 0.9 eV. Three slower ones hadn't ended, and neither search can find a mechanism that wasn't among its routes.", "In our DFT code, a finer k-mesh moved barriers and reaction energies by under 0.01 eV on average (under 1%), and by 0.17 eV at most.", "Energies are electronic ones, extrapolated to no smearing, with no zero-point, thermal or entropy terms and no spin–orbit coupling. They hold for this slab and coverage, and the slab's size wasn't varied for this case."], "reacting_bonds": {"site_and_mechanism": "at an OH bonded to one Si, with that group's own hydrogen, from a start that also touches an OH bonded to one Si", "bonds_to_form": ["H102–Cl122", "Al113–O98"], "bonds_to_break": ["O98–H102"], "pairs_that_the_search_drew_together": ["Al113–O105"], "bonds_free_to_break_or_stay": ["Al113–Cl122"]}, "outcome": "Three saddles were found on the path.", "values": [{"quantity": "barrier", "definition": "The energy of saddle 1 less that of the adsorbed complex. It's the path's largest rise from a minimum to a later saddle. The path itself starts 0.05 eV above the latter, and no barrier between those two was calculated. In CCSD(T) on a cluster, HSE06-D3(BJ), rev-vdW-DF2, RPBE and ωB97M-V on a cluster, another of the path's saddles or minima gives a larger value, which is the one given.", "eV": {"r²SCAN+rVV10": 0.65, "CCSD(T) on a cluster": 0.73, "HSE06-D3(BJ)": 0.69, "rev-vdW-DF2": 0.59, "RPBE": 0.78, "ωB97M-V on a cluster": 0.69}, "agreement": "The slab's 3 methods with dispersion span 0.10 eV, or 15% of r²SCAN+rVV10's value.", "zero_point_term_to_add_eV": {"r²SCAN+rVV10": -0.02}}, {"quantity": "saddle's energy from the gas", "definition": "The energy of saddle 1 less that of the reactants apart. It's negative where the saddle lies below the gas's level. In CCSD(T) on a cluster, HSE06-D3(BJ), rev-vdW-DF2, RPBE and ωB97M-V on a cluster, another of the path's saddles or minima gives a larger value, which is the one given.", "eV": {"r²SCAN+rVV10": -0.81, "CCSD(T) on a cluster": -0.73, "HSE06-D3(BJ)": -0.78, "rev-vdW-DF2": -0.7, "RPBE": 0.27, "ωB97M-V on a cluster": -0.77}, "agreement": "The slab's 3 methods with dispersion agree on the sign, and span 0.11 eV, or 14% of r²SCAN+rVV10's value. RPBE, without dispersion, has the opposite sign to r²SCAN+rVV10.", "zero_point_term_to_add_eV": {"r²SCAN+rVV10": 0.05}}, {"quantity": "reverse barrier, out of an earlier well", "definition": "The energy of saddle 1 less that of intermediate 1. It's the largest such rise on the way back from the path's end. Intermediate 1 comes before the step's own change is complete, and from the path's end back to it the largest rise is only 0.43 eV in r²SCAN+rVV10.", "eV": {"r²SCAN+rVV10": 0.54, "CCSD(T) on a cluster": 0.59, "HSE06-D3(BJ)": 0.57, "rev-vdW-DF2": 0.49, "RPBE": 0.57, "ωB97M-V on a cluster": 0.53}, "agreement": "The slab's 3 methods with dispersion span 0.08 eV, or 15% of r²SCAN+rVV10's value.", "zero_point_term_to_add_eV": {"r²SCAN+rVV10": 0.0}}, {"quantity": "largest rise", "definition": "Each method's own largest rise from one state to a later one, between the reactants and the products, among the states that it calculated. In r²SCAN+rVV10 it's from the adsorbed complex to the products apart.", "eV": {"r²SCAN+rVV10": 0.68, "CCSD(T) on a cluster": 0.73, "HSE06-D3(BJ)": 0.72, "rev-vdW-DF2": 0.6, "RPBE": 0.78, "ωB97M-V on a cluster": 0.69}, "agreement": "The slab's 3 methods with dispersion span 0.12 eV, or 18% of r²SCAN+rVV10's value.", "zero_point_term_to_add_eV": {"r²SCAN+rVV10": -0.14}}, {"quantity": "adsorption energy", "definition": "The energy of the adsorbed complex less that of the reactants apart. It's negative where the gas binds, before it reacts. Places near the reacting sites were searched, and DFT also began from the lowest pose of a separate search over the whole face.", "eV": {"r²SCAN+rVV10": -1.47, "CCSD(T) on a cluster": -1.46, "HSE06-D3(BJ)": -1.47, "rev-vdW-DF2": -1.29, "RPBE": -0.51, "ωB97M-V on a cluster": -1.46}, "agreement": "The slab's 3 methods with dispersion agree on the sign, and span 0.18 eV, or 12% of r²SCAN+rVV10's value. RPBE, without dispersion, has the same sign as r²SCAN+rVV10.", "zero_point_term_to_add_eV": {"r²SCAN+rVV10": 0.08}}, {"quantity": "reaction energy", "definition": "The energy of the products apart less that of the reactants apart. It's negative where the step releases energy. The surface after was relaxed from this path's end, and may not be in its lowest form.", "eV": {"r²SCAN+rVV10": -0.79, "CCSD(T) on a cluster": -0.88, "HSE06-D3(BJ)": -0.74, "rev-vdW-DF2": -0.69, "RPBE": -0.1, "ωB97M-V on a cluster": -0.82}, "agreement": "The slab's 3 methods with dispersion agree on the sign, and span 0.10 eV, or 13% of r²SCAN+rVV10's value. RPBE, without dispersion, has the same sign as r²SCAN+rVV10.", "zero_point_term_to_add_eV": {"r²SCAN+rVV10": -0.06}}, {"quantity": "reaction energy before anything leaves", "definition": "The energy of the path's end less that of the reactants apart.", "eV": {"r²SCAN+rVV10": -1.26, "CCSD(T) on a cluster": -1.25, "HSE06-D3(BJ)": -1.19, "rev-vdW-DF2": -1.13, "RPBE": -0.16, "ωB97M-V on a cluster": -1.21}, "agreement": "The slab's 3 methods with dispersion agree on the sign, and span 0.13 eV, or 10% of r²SCAN+rVV10's value. RPBE, without dispersion, has the same sign as r²SCAN+rVV10.", "zero_point_term_to_add_eV": {"r²SCAN+rVV10": -0.01}}, {"quantity": "desorption energy of what leaves", "definition": "The energy of the products apart less that of the path's end. It includes the surface's relaxation afterwards, and no barrier to it was searched for.", "eV": {"r²SCAN+rVV10": 0.47, "CCSD(T) on a cluster": 0.37, "HSE06-D3(BJ)": 0.45, "rev-vdW-DF2": 0.44, "RPBE": 0.05, "ωB97M-V on a cluster": 0.39}, "agreement": "The slab's 3 methods with dispersion agree on the sign, and span 0.03 eV, or 6% of r²SCAN+rVV10's value. RPBE, without dispersion, has the same sign as r²SCAN+rVV10.", "zero_point_term_to_add_eV": {"r²SCAN+rVV10": -0.05}}], "rate_constants": {"about": "log₁₀ of rates in s⁻¹ over one saddle at one site, by harmonic transition-state theory. Each takes its method's energies, and r²SCAN+rVV10's quantum vibrations of the atoms that the zero-point terms cover, with those under 50 cm⁻¹ raised to that. The spread is that of the methods with dispersion. It isn't the whole error, since tunnelling, other paths, anharmonic motion and the other atoms' entropy are left out. None is given where a barrier is too low for the theory, or from a molecule that the method binds by under 3kT. They haven't been checked against measurements, and aren't rates of growth or etching.", "tables": [{"of": "From the gas over saddle 1. It's for a free site and an ideal gas at 1 Torr, and holds while adsorbed molecules mostly desorb again. None is given where they would mostly fill the site. In CCSD(T) on a cluster, RPBE and ωB97M-V on a cluster another saddle or minimum gives a larger rise, so there the step is probably slower.", "rates": [{"celsius": 400, "log10_per_second": {"r²SCAN+rVV10": 4.6, "CCSD(T) on a cluster": 4.4, "HSE06-D3(BJ)": 4.5, "rev-vdW-DF2": 3.9, "RPBE": -2.8, "ωB97M-V on a cluster": null}}]}, {"of": "From the adsorbed complex over saddle 1. The molecule can desorb instead, so this doesn't rank gases by how readily they react. In CCSD(T) on a cluster, RPBE and ωB97M-V on a cluster another saddle or minimum gives a larger rise, so there the step is probably slower.", "rates": [{"celsius": 100, "log10_per_second": {"r²SCAN+rVV10": 3.7, "CCSD(T) on a cluster": 3.5, "HSE06-D3(BJ)": 3.6, "rev-vdW-DF2": 4.8, "RPBE": 3.2, "ωB97M-V on a cluster": 4.2}, "spread_in_decades": 1.3}, {"celsius": 200, "log10_per_second": {"r²SCAN+rVV10": 5.6, "CCSD(T) on a cluster": 5.4, "HSE06-D3(BJ)": 5.4, "rev-vdW-DF2": 6.4, "RPBE": 5.2, "ωB97M-V on a cluster": 5.9}, "spread_in_decades": 1.0}, {"celsius": 300, "log10_per_second": {"r²SCAN+rVV10": 6.8, "CCSD(T) on a cluster": 6.6, "HSE06-D3(BJ)": 6.6, "rev-vdW-DF2": 7.5, "RPBE": 6.4, "ωB97M-V on a cluster": 7.0}, "spread_in_decades": 0.9}, {"celsius": 400, "log10_per_second": {"r²SCAN+rVV10": 7.6, "CCSD(T) on a cluster": 7.5, "HSE06-D3(BJ)": 7.5, "rev-vdW-DF2": 8.2, "RPBE": 7.3, "ωB97M-V on a cluster": 7.9}, "spread_in_decades": 0.7}]}, {"of": "Backwards from intermediate 1 over saddle 1.", "rates": [{"celsius": 100, "log10_per_second": {"r²SCAN+rVV10": 4.5, "CCSD(T) on a cluster": 3.8, "HSE06-D3(BJ)": 4.1, "rev-vdW-DF2": 5.2, "RPBE": 4.1, "ωB97M-V on a cluster": 4.6}, "spread_in_decades": 1.4}, {"celsius": 200, "log10_per_second": {"r²SCAN+rVV10": 6.0, "CCSD(T) on a cluster": 5.5, "HSE06-D3(BJ)": 5.7, "rev-vdW-DF2": 6.6, "RPBE": 5.7, "ωB97M-V on a cluster": 6.1}, "spread_in_decades": 1.1}, {"celsius": 300, "log10_per_second": {"r²SCAN+rVV10": 7.0, "CCSD(T) on a cluster": 6.6, "HSE06-D3(BJ)": 6.8, "rev-vdW-DF2": 7.5, "RPBE": 6.8, "ωB97M-V on a cluster": 7.1}, "spread_in_decades": 0.9}, {"celsius": 400, "log10_per_second": {"r²SCAN+rVV10": 7.7, "CCSD(T) on a cluster": 7.4, "HSE06-D3(BJ)": 7.5, "rev-vdW-DF2": 8.1, "RPBE": null, "ωB97M-V on a cluster": 7.8}, "spread_in_decades": 0.7}]}]}, "notes": ["A separate search over sites and conformers found no product of this equation alone that lies more than 0.05 eV below this path's.", "HSE06-D3(BJ)'s exact exchange is on VASP's coarser grid (PRECFOCK = Fast). "], "states": {"about": "All of these are r²SCAN+rVV10's, unless a key names another method. An atom's number is its place in the cell, and a bonded neighbour is any atom within about 1.3 times the sum of the covalent radii, which at a saddle can be a mere contact. Energies count from the surface before the step, with any arriving gas far away. An imaginary wavenumber is from DFT's curvature along a direction that the optimiser's model gave, so its size is roughly a lower limit. Stiff vibrations are the harmonic ones above 1300 cm⁻¹, of the atoms around the reacting bonds alone. A slab's gap and edges are those of the whole thin slab at its k-points, surface states and underside included, so they aren't the material's own. Where a molecule has no bound empty level, its LUMO is a state of its box. The dipole is the whole cell's, and is positive where its positive end is on top. Bader's charges are from VASP's smooth valence density, in basins that critic2 found, and in tests lay up to 0.23 e from those of our DFT code (about 6% of Si's, and 10% of H's). ", "in_order": [{"state": "the surface before the step", "is": "a minimum", "lengths_Å": {"O98–H102": 0.97}, "stiff_vibrations_per_cm": [3705, 3773], "bonded_neighbours_Å": {"O98": "H102 0.97, Si74 1.63", "H102": "O98 0.97", "O105": "H109 0.96, Si81 1.63"}, "bader_charges_e": {"O98": -1.49, "H102": 0.69, "O105": -1.47}, "gap_eV": {"r²SCAN+rVV10": 6.71, "HSE06-D3(BJ)": 7.75}, "band_edges_from_the_vacuum_eV": {"r²SCAN+rVV10": {"highest_filled": -8.31, "lowest_empty": -1.59}, "HSE06-D3(BJ)": {"highest_filled": -9.19, "lowest_empty": -1.44}}, "dipole_e_Å": -0.1}, {"state": "the arriving gas", "is": "a molecule of AlC₂H₆Cl", "lengths_Å": {"Al113–Cl122": 2.11}, "bonded_neighbours_Å": {"Al113": "C118 1.94, C114 1.94, Cl122 2.11", "Cl122": "Al113 2.11"}, "bader_charges_e": {"Al113": 2.27, "Cl122": -0.83}, "homo_lumo_gap_eV": {"r²SCAN+rVV10": 5.8, "HSE06-D3(BJ)": 6.48}}, {"state": "the adsorbed complex", "is": "a minimum off the path, the lowest that was found with the gas whole, which may lie at another site", "energy_eV": -1.47, "lengths_Å": {"Al113–Cl122": 2.22, "Al113–O105": 1.92, "Al113–H109": 2.44}, "bonded_neighbours_Å": {"O105": "H109 0.99, Si81 1.68, Al113 1.92", "H109": "O105 0.99", "Al113": "O105 1.92, C114 1.94, C118 1.96, Cl122 2.22", "Cl122": "Al113 2.22"}, "bader_charges_e": {"O105": -1.56, "H109": 0.71, "Al113": 2.33, "Cl122": -0.81, "sum over the atoms from the gas": 0.06}, "gap_eV": {"r²SCAN+rVV10": 5.02, "HSE06-D3(BJ)": 5.86}, "dipole_e_Å": -0.32}, {"state": "the path's start", "is": "a minimum", "energy_eV": -1.42, "lengths_Å": {"H102–Cl122": 2.18, "Al113–O98": 4.49, "O98–H102": 0.97, "Al113–O105": 1.94, "Al113–Cl122": 2.21}}, {"state": "saddle 1", "is": "a saddle", "energy_eV": -0.81, "lengths_Å": {"H102–Cl122": 2.08, "Al113–O98": 2.43, "O98–H102": 0.98, "Al113–O105": 2.1, "Al113–Cl122": 2.31}, "angles_deg": {"O98–H102–Cl122": 131, "Al113–Cl122–H102": 70, "H102–O98–Al113": 85, "Cl122–Al113–O98": 73}, "bonded_neighbours_Å": {"O98": "H102 0.98, Si74 1.64", "H102": "O98 0.98", "O105": "H109 0.98, Si81 1.66, Al113 2.10", "Al113": "C118 1.95, C114 1.96, O105 2.10, Cl122 2.31", "Cl122": "Al113 2.31"}, "bader_charges_e": {"O98": -1.52, "H102": 0.67, "O105": -1.54, "Al113": 2.33, "Cl122": -0.8}, "gap_eV": {"r²SCAN+rVV10": 4.79, "HSE06-D3(BJ)": 5.64}, "dipole_e_Å": -0.52}, {"state": "intermediate 1", "is": "a minimum", "energy_eV": -1.36, "lengths_Å": {"H102–Cl122": 3.0, "Al113–O98": 1.95, "O98–H102": 0.99, "Al113–O105": 4.54, "Al113–Cl122": 2.22}, "bonded_neighbours_Å": {"O98": "H102 0.99, Si74 1.68, Al113 1.95", "H102": "O98 0.99", "O105": "H109 0.96, Si81 1.61", "Al113": "C114 1.94, C118 1.95, O98 1.95, Cl122 2.22", "Cl122": "Al113 2.22"}, "bader_charges_e": {"O98": -1.58, "H102": 0.73, "O105": -1.49, "Al113": 2.33, "Cl122": -0.82}, "gap_eV": {"r²SCAN+rVV10": 4.73, "HSE06-D3(BJ)": 5.58}, "dipole_e_Å": -0.44}, {"state": "saddle 2", "is": "a saddle", "energy_eV": -0.83, "lengths_Å": {"H102–Cl122": 1.72, "Al113–O98": 1.94, "O98–H102": 1.08, "Al113–O105": 2.1, "Al113–Cl122": 2.67}, "angles_deg": {"O98–H102–Cl122": 148, "Al113–Cl122–H102": 55, "H102–O98–Al113": 88, "Cl122–Al113–O98": 69}, "bonded_neighbours_Å": {"O98": "H102 1.08, Si74 1.65, Al113 1.94", "H102": "O98 1.08", "O105": "H109 0.98, Si81 1.67, Al113 2.10", "Al113": "O98 1.94, O105 2.10, C118 1.94, C114 1.96, Cl122 2.67", "Cl122": "Al113 2.67"}, "bader_charges_e": {"O98": -1.56, "H102": 0.61, "O105": -1.53, "Al113": 2.35, "Cl122": -0.74}, "gap_eV": {"r²SCAN+rVV10": 4.86, "HSE06-D3(BJ)": 5.71}, "dipole_e_Å": -0.56}, {"state": "intermediate 2", "is": "a minimum", "energy_eV": -1.24, "lengths_Å": {"H102–Cl122": 1.67, "Al113–O98": 1.89, "O98–H102": 1.11, "Al113–O105": 1.96, "Al113–Cl122": 3.71}}, {"state": "saddle 3", "is": "a saddle", "energy_eV": -1.16, "lengths_Å": {"H102–Cl122": 1.35, "Al113–O98": 1.81, "O98–H102": 1.59, "Al113–O105": 1.99, "Al113–Cl122": 3.74}, "angles_deg": {"O98–H102–Cl122": 173, "Al113–Cl122–H102": 32, "H102–O98–Al113": 105, "Cl122–Al113–O98": 50}, "imaginary_wavenumber_per_cm": 253, "bonded_neighbours_Å": {"O98": "Si74 1.62, Al113 1.81", "H102": "Cl122 1.35", "O105": "H109 0.98, Si81 1.69, Al113 1.99", "Al113": "O98 1.81, O105 1.99, C114 1.95, C118 1.95", "Cl122": "H102 1.35"}, "bader_charges_e": {"O98": -1.6, "H102": 0.44, "O105": -1.54, "Al113": 2.36, "Cl122": -0.48}, "gap_eV": {"r²SCAN+rVV10": 4.81, "HSE06-D3(BJ)": 5.65}, "dipole_e_Å": -0.34}, {"state": "the path's end", "is": "a minimum", "energy_eV": -1.26, "lengths_Å": {"H102–Cl122": 1.33, "Al113–O98": 1.79, "O98–H102": 1.71, "Al113–O105": 1.98, "Al113–Cl122": 3.81}, "bonded_neighbours_Å": {"O98": "Si74 1.61, Al113 1.79", "H102": "Cl122 1.33", "O105": "H109 0.98, Si81 1.69, Al113 1.98", "Al113": "O98 1.79, O105 1.98, C118 1.95, C114 1.96", "Cl122": "H102 1.33"}, "bader_charges_e": {"O98": -1.61, "H102": 0.4, "O105": -1.54, "Al113": 2.37, "Cl122": -0.43}, "gap_eV": {"r²SCAN+rVV10": 4.97, "HSE06-D3(BJ)": 5.81}, "dipole_e_Å": -0.24}, {"state": "the surface after the step", "is": "a minimum", "lengths_Å": {"Al113–O98": 1.75, "Al113–O105": 2.0}, "bonded_neighbours_Å": {"O98": "Si74 1.59, Al113 1.75", "O105": "H109 0.98, Si81 1.68, Al113 2.00", "Al113": "O98 1.75, O105 2.00, C118 1.95, C114 1.96"}, "bader_charges_e": {"O98": -1.64, "O105": -1.53, "Al113": 2.37}, "gap_eV": {"r²SCAN+rVV10": 4.83, "HSE06-D3(BJ)": 5.66}, "band_edges_from_the_vacuum_eV": {"r²SCAN+rVV10": {"highest_filled": -6.47, "lowest_empty": -1.64}, "HSE06-D3(BJ)": {"highest_filled": -7.12, "lowest_empty": -1.46}}, "dipole_e_Å": -0.15}, {"state": "the leaving gas", "is": "a molecule of HCl", "lengths_Å": {"H102–Cl122": 1.28}, "stiff_vibrations_per_cm": [2971], "bonded_neighbours_Å": {"H102": "Cl122 1.28", "Cl122": "H102 1.28"}, "bader_charges_e": {"H102": 0.29, "Cl122": -0.29}, "homo_lumo_gap_eV": {"r²SCAN+rVV10": 7.8, "HSE06-D3(BJ)": 8.31}}]}, "structures": {"about": "Positions in Å of the reacting groups and the atoms that hold them, with the vacuum along +z. The slab is periodic in its plane, so two bonded atoms may be printed a cell apart. The minima and saddles are r²SCAN+rVV10's.", "the path's start": "Si74 1.12 10.57 12.40; Si81 5.10 12.23 12.69; O98 0.96 11.13 13.89; H102 1.65 11.52 14.46; O105 4.95 11.43 14.16; H109 4.92 10.46 14.10; Al113 4.81 12.14 15.96; C114 5.91 13.74 15.96; H115 5.91 14.20 16.95; H116 5.55 14.50 15.26; H117 6.96 13.53 15.70; C118 5.12 10.51 16.99; H119 6.14 10.13 16.86; H120 4.43 9.71 16.70; H121 4.98 10.67 18.06; Cl122 2.67 12.71 15.97", "saddle 1": "Si74 1.25 10.63 12.39; Si81 5.01 12.24 12.68; O98 1.66 11.24 13.86; H102 0.97 11.53 14.50; O105 4.59 11.41 14.06; H109 4.75 10.45 14.06; Al113 3.23 12.02 15.54; C114 4.01 13.82 15.50; H115 3.78 14.32 16.45; H116 3.63 14.47 14.71; H117 5.10 13.81 15.40; C118 3.61 10.42 16.57; H119 4.69 10.23 16.69; H120 3.19 9.52 16.11; H121 3.18 10.48 17.58; Cl122 1.12 12.62 16.25", "saddle 2": "Si74 1.26 10.64 12.34; Si81 5.01 12.21 12.67; O98 1.60 11.33 13.80; H102 0.80 11.64 14.45; O105 4.54 11.38 14.04; H109 4.80 10.44 14.08; Al113 2.84 11.72 15.24; C114 3.44 13.55 15.59; H115 2.85 14.06 16.36; H116 3.50 14.22 14.73; H117 4.46 13.48 15.98; C118 3.11 10.09 16.27; H119 4.11 10.04 16.71; H120 2.99 9.19 15.65; H121 2.39 10.00 17.09; Cl122 0.34 12.30 15.97", "saddle 3": "Si74 1.22 10.67 12.41; Si81 4.99 12.21 12.65; O98 1.54 11.32 13.86; H102 0.26 11.75 14.69; O105 4.57 11.29 14.00; H109 4.91 10.37 13.99; Al113 2.89 11.28 15.06; C114 3.04 12.96 16.04; H115 2.12 13.24 16.58; H116 3.32 13.82 15.43; H117 3.82 12.85 16.81; C118 2.99 9.53 15.89; H119 3.93 9.35 16.44; H120 2.88 8.70 15.19; H121 2.19 9.43 16.63; Cl122 -0.72 12.16 15.52", "the path's end": "Si74 1.22 10.68 12.42; Si81 4.98 12.23 12.64; O98 1.55 11.33 13.85; H102 0.17 11.82 14.73; O105 4.57 11.33 14.01; H109 4.90 10.41 14.02; Al113 2.88 11.37 15.04; C114 3.05 13.11 15.93; H115 2.13 13.46 16.41; H116 3.45 13.92 15.29; H117 3.79 13.02 16.74; C118 3.00 9.69 16.01; H119 3.93 9.58 16.58; H120 2.92 8.82 15.36; H121 2.18 9.62 16.74; Cl122 -0.83 12.09 15.56"}, "run_times": ["search for the step's paths with the learned potential PET-MAD and D3(BJ) (122 atoms): 5,322 s on 16 vCPUs (AMD EPYC).", "first guesses at the step's saddles with the learned potential PET-MAD and D3(BJ) (122 atoms): 611 s on 16 vCPUs (AMD EPYC).", "searches for saddles and their ends with a learned potential, and not DFT, 3 runs (122 atoms): 35 to 195 s each on one shared H100.", "relaxations with a learned potential, and not DFT, 2 runs (120 to 122 atoms): 34 to 37 s each on one shared H100.", "checks of the proposed structures with the learned potential PET-MAD and D3(BJ), 2 runs (122 atoms): 36 to 486 s each on 8 vCPUs (AMD EPYC).", "search for the lowest product with the learned potential PET-MAD and D3(BJ) (122 atoms): 480 s on 16 vCPUs (AMD EPYC).", "single points of a molecule or a capped cluster in HSE06-D3(BJ), ωB97M-V, r²SCAN+rVV10, in a triple-zeta basis, in PySCF, 10 runs (2 to 22 atoms): 15 to 207 s each on 8 vCPUs (AMD EPYC, Intel Xeon).", "CCSD(T) of a molecule or a capped cluster in a triple-zeta basis, with MP2 in a quadruple-zeta one, in PySCF, 3 runs (2 to 12 atoms): 8 to 48 s each on 8 vCPUs (AMD EPYC).", "CCSD(T) of a molecule or a capped cluster in a triple-zeta basis, with MP2 in a quadruple-zeta one, in PySCF, 7 runs (20 to 22 atoms): 270 to 704 s each on 16 vCPUs (AMD EPYC, Intel Xeon)."]}